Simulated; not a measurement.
{"formula": "Mn2Cu5Au5", "space_group": "C2/m", "property": "Bader charges", "method": {"name": "r²SCAN, with Bader's analysis of the density", "program": "our DFT code", "known_error": "In our tests on over 100 crystals, our DFT code's and VASP's mean charges of an element differed by 0.01 e in the median, and by about 0.3 e at most, in perchlorates, where our DFT code's match a calculation with all the electrons."}, "notes": ["Sites are numbered by element in the order of the structure's list, and are given only where an element's atoms differ by 0.05 e or more.", "A Bader charge is not an oxidation state: in a salt it's usually smaller, and in an alloy it also counts how the atoms share the space.", "Our own script averages the atoms' charges, and gives any maximum of the density on a bond between two like atoms of a non-metal or metalloid to those atoms.", "Electrons between the atoms, as in an electride, count as an atom's unless the density has a maximum there.", "The values leave out spin–orbit coupling.", "The remaining notes are on the crystal's structure and ground state.", "r²SCAN can give a metal moments that are too large, or that the real one lacks, and can choose the wrong order."], "structure": {"cell": {"a": 12.076, "b": 3.677, "c": 8.946, "beta": 117.52}, "sites": [["Mn", "4i", 0.0873, 0, 0.7516], ["Cu", "2a", 0, 0, 0], ["Cu", "4i", 0.1727, 0, 0.5064], ["Cu", "4i", 0.2545, 0, 0.2645], ["Au", "2d", 0, 0.5, 0.5], ["Au", "4i", 0.336, 0, 0.9928], ["Au", "4i", 0.41, 0, 0.7402]], "relaxed_in": "r²SCAN", "starting_structure": "a calculated one from the Alexandria database"}, "values": {"mean_charges_e": {"Mn": 0.97, "Cu": 0.19, "Au": -0.58}, "charges_of_unlike_sites_e": {"Cu1": 0.3, "Cu2": 0.18, "Cu3": 0.15, "Au1": -0.75, "Au2": -0.54, "Au3": -0.53}, "mean_basin_volumes_Å3": {"Mn": 10.9, "Cu": 11.9, "Au": 19.0}}, "ground_state": {"method": "r²SCAN", "program": "our DFT code", "energy_above_hull_meV_per_atom": 43, "magnetic_order": "antiferromagnetic"}, "run_times": {"this_property": ["Our DFT code, r²SCAN single point with Bader charges (24 atoms, 300 k-points, spin-polarised): 3.8 min on 16 vCPUs (AMD EPYC)."]}}